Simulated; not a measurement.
{"formula": "Cs2MgFe(CN)6", "space_group": "Fm-3m", "property": "electric field gradients and quadrupole couplings", "method": {"name": "r²SCAN", "program": "dft", "known_error": "In our tests on 74 crystals, 83 quadrupole couplings of various elements lay typically 10% from the measured ones, and within 25% four times in five, though small ones can be far off."}, "notes": ["The gradients are for atoms at rest. Vzz is the tensor's principal value of largest size. A coupling is the size of eQVzz/h, for the isotope's tabulated quadrupole moment Q (Stone, IAEA, INDC(NDS)-0833, 2021).", "The remaining notes are on the crystal's structure and ground state.", "The gap in r²SCAN is typically 20 to 30% too narrow, by our tests."], "structure": {"cell": {"a": 10.385}, "sites": [["Cs", "8c", 0.25, 0.25, 0.25], ["Mg", "4a", 0, 0, 0], ["Fe", "4b", 0.5, 0.5, 0.5], ["C", "24e", 0.3192, 0, 0], ["N", "24e", 0.2068, 0, 0]], "relaxed_in": "r²SCAN", "starting_structure": "a calculated one from the Materials Project"}, "values": {"sites": {"Cs": {"Vzz_1e21_V_per_m2": 0.0}, "Mg": {"Vzz_1e21_V_per_m2": 0.0}, "Fe": {"Vzz_1e21_V_per_m2": 0.0}, "C": {"Vzz_1e21_V_per_m2": -6.28, "asymmetry": 0.0}, "N": {"Vzz_1e21_V_per_m2": -6.12, "asymmetry": 0.0, "Vzz_axis": "along ⟨100⟩ (towards a neighbouring C)", "isotope": "14N", "quadrupole_coupling_size_MHz": 3.03, "highest_NQR_line_MHz": 2.27}}}, "ground_state": {"method": "r²SCAN", "program": "dft", "energy_above_hull_meV_per_atom": 0, "magnetic_order": "none"}, "notes_on_the_results": {"notes": ["Among the atoms of N, Vzz lies along 3 different directions.", "By Löwdin's projections, N's p orbital along the axis of Vzz holds 1.50 electrons, and the two across it 1.23 each on average. These counts move charge from anions to cations, so they compare only between sites with like neighbours, and to about 0.03 electron. In our tests such counts followed large changes of a gradient, but not always those of about 10%."]}, "run_times": {"this_property": ["r²SCAN single point with electric field gradients (16 atoms, 5×5×5 k-mesh): 8 s on 4 vCPUs (AMD EPYC).", "r²SCAN single point (16 atoms, 5×5×5 k-mesh): 8 s on 4 vCPUs (AMD EPYC).", "Together these used 64 vCPU-seconds."]}}